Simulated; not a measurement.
{"series": "Si adatoms on Ge(100), with different endings", "what_changes": "the surface's ending", "about": "These values are gathered from the members' own records, and the series may have further members that aren't given here. A pair of members is compared in the methods that have both. The methods disagree on it if two put it in opposite orders, each by more than any stated margin, and it's otherwise too close to tell if one is within that margin. Signs are counted likewise. A percentage is null where the mean size is within the margin. Agreement between methods doesn't show that they're right.", "quantities": [{"quantity": "adsorption energy, in eV", "methods_and_checks": ["Plane-wave PAW in the DFT code. Sites and paths were searched on a learned potential that was corrected to each member's first method, and were converged in every semilocal one, while any hybrid's values are single points. An adsorption energy is from the clean slab and the free atom, and is negative where the atom binds. Against 26 measured adsorption energies of metal atoms, nearly all on metals, r²SCAN+rVV10's median error is 26% (0.53 eV; always guessing the measured median gives 15%), and it binds too strongly in 21. That misses our mark of 10%."], "members": [{"member": "Ge(100)-(2×1), with one H on each dimer atom", "note": "Its own record lists a doubt, and the adatom is only metastable on the surface. Its lowest site has opened a bond of the surface's caps.", "r²SCAN+rVV10": -3.045, "PBEsol": -3.266, "HSE06+D3(BJ)": -3.165}, {"member": "bare Ge(100), with buckled dimers (p(2×2))", "note": "Its own record lists a doubt, and the adatom is only metastable on the surface.", "r²SCAN+rVV10": -3.721, "rev-vdW-DF2": -3.748, "PBEsol": -4.05, "HSE06+D3(BJ)": -3.733}], "agreement": {"margin": 0.02, "all methods": {"on_each_member's_sign": {"agree": 2, "disagree": 0}, "on_each_pair's_order": {"agree": 1, "disagree": 0}}, "PBEsol against r²SCAN+rVV10": {"on_each_member's_sign": {"agree": 2, "disagree": 0}, "on_each_pair's_order": {"agree": 1, "disagree": 0}, "mean_difference": -0.275, "mean_absolute_difference_as_percent_of_the_mean_size": 8.1, "mean_absolute_difference_in_changes_between_members_as_percent_of_their_mean_size": 16.0}, "HSE06+D3(BJ) against r²SCAN+rVV10": {"on_each_member's_sign": {"agree": 2, "disagree": 0}, "on_each_pair's_order": {"agree": 1, "disagree": 0}, "mean_difference": -0.066, "mean_absolute_difference_as_percent_of_the_mean_size": 2.0, "mean_absolute_difference_in_changes_between_members_as_percent_of_their_mean_size": 16.0}}}]}